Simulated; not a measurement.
{"formula": "K2In2As3", "space_group": "P2_1/c", "property": "relaxed structure and formation energy", "method": {"name": "r²SCAN+rVV10", "program": "dft"}, "notes": ["A learned potential took the relaxation's first steps, and DFT finished it. No distortion of lower symmetry was looked for, except any that an order of spins or orbitals brings, so the crystal may be unstable against one.", "The hull is built from a list of measured and predicted phases of these elements, in the same method. Most of those were relaxed by a learned potential and then loosely by DFT, which in a few left the potential's cell as it was.", "A label such as K1 counts that element's sites, in the structure's order.", "The formation energy is relative to bcc K, fcc In and grey As.", "Our list of phases has no other structure of this formula, so none was compared.", "The gap in r²SCAN+rVV10 is typically 20 to 30% too narrow, by our tests."], "structure": {"cell": {"a": 14.395, "b": 7.121, "c": 15.781, "beta": 90.41}, "sites": [["K", "4e", 0.0621, 0.0807, 0.0906], ["K", "4e", 0.1565, 0.5621, 0.0233], ["K", "4e", 0.3579, 0.0402, 0.0084], ["K", "4e", 0.417, 0.5477, 0.1074], ["In", "4e", 0.0897, 0.7485, 0.2584], ["In", "4e", 0.1825, 0.2302, 0.3328], ["In", "4e", 0.3162, 0.7467, 0.3245], ["In", "4e", 0.4082, 0.2156, 0.27], ["As", "4e", 0.0216, 0.0446, 0.343], ["As", "4e", 0.1663, 0.5713, 0.3932], ["As", "4e", 0.2463, 0.6447, 0.672], ["As", "4e", 0.2512, 0.2048, 0.1767], ["As", "4e", 0.3375, 0.0609, 0.41], ["As", "4e", 0.4711, 0.5424, 0.3294]], "relaxed_in": "r²SCAN+rVV10", "before_relaxation": {"source": "a measured one from the Crystallography Open Database", "space_group": "P2_1/c", "cell": {"a": 14.323, "b": 7.106, "c": 15.795, "beta": 90.3}, "sites": [["K", "4e", 0.0624, 0.0826, 0.0896], ["K", "4e", 0.156, 0.5636, 0.0233], ["K", "4e", 0.3582, 0.0404, 0.0084], ["K", "4e", 0.4166, 0.547, 0.106], ["In", "4e", 0.0896, 0.7488, 0.2583], ["In", "4e", 0.1823, 0.2302, 0.3321], ["In", "4e", 0.3163, 0.7464, 0.3239], ["In", "4e", 0.4082, 0.2149, 0.2698], ["As", "4e", 0.0217, 0.0448, 0.342], ["As", "4e", 0.1665, 0.571, 0.392], ["As", "4e", 0.2463, 0.645, 0.6728], ["As", "4e", 0.2513, 0.2054, 0.1771], ["As", "4e", 0.3368, 0.0606, 0.409], ["As", "4e", 0.4707, 0.5418, 0.3286]]}}, "values": {"formation_energy_eV_per_atom": -0.572, "energy_above_hull_meV_per_atom": 0, "cohesive_energy_eV_per_atom": 2.9, "band_gap_eV": 1.28, "gap_is_direct": true, "least_direct_gap_eV": 1.28, "density_g_per_cm3": 4.37, "volume_Å3_per_atom": 28.89, "magnetic_order": "none", "dimensions_of_bonding": 3, "is_polar": false, "nearest_neighbours_Å": {"As–As": 2.49, "In–As": 2.62, "K–As": 3.16, "K–In": 3.38}, "neighbours": {"K1": "5 As at 3.16 to 3.67 Å, 2 In at 3.46 and 3.57 Å and 1 K at 3.55 Å [2 more As at 4.04 to 4.14 Å]", "K2": "6 As at 3.29 to 3.76 Å, 1 In at 3.68 Å and 3 K (1 at 3.84, 1 at 3.97 and 1 at 4.08 Å) [2 more In at 4.06 to 4.13 Å]", "K3": "6 As at 3.25 to 3.54 Å, 1 In at 3.60 Å and 3 K (1 at 3.93, 1 at 4.03 and 1 at 4.14 Å) [1 more In at 4.08 Å]", "K4": "2 In at 3.38 and 3.49 Å, 7 As at 3.40 to 4.06 Å and 4 K at 3.93 to 4.22 Å [1 more In at 3.99 Å]", "In1": "4 As (2 at 2.68, 1 at 2.70 and 1 at 2.75 Å), 1 In at 3.42 Å and 1 K at 3.46 Å [InAs₄ tetrahedron, angles 97 to 120°]", "In2 and In3": "4 As at 2.62 to 2.81 Å [InAs₄ tetrahedron, angles 94 to 119°]", "In4": "4 As at 2.65 to 2.69 Å, 2 K at 3.38 and 3.49 Å and 1 In at 3.40 Å [InAs₄ tetrahedron, angles 97 to 123°]", "As1": "3 In (1 at 2.67 and 2 at 2.68 Å) and 3 K (1 at 3.33, 1 at 3.52 and 1 at 3.67 Å)", "As2 and As5": "3 In at 2.62 to 2.81 Å and 4 K at 3.25 to 3.63 Å", "As3 and As4": "1 As at 2.49 Å, 2 In at 2.67 to 2.75 Å and 4 K at 3.16 to 3.76 Å", "As6": "3 In (1 at 2.65 and 2 at 2.66 Å) and 5 K at 3.32 to 4.06 Å"}, "lowest_mixture_of_other_formulas": [{"formula": "K3In3As4", "space_group": "Pnna", "share_of_atoms": 0.873, "formation_energy_eV_per_atom": -0.572, "structure_is_by_analogy": true}, {"formula": "K3As7", "space_group": "Pbca", "share_of_atoms": 0.079, "formation_energy_eV_per_atom": -0.446, "structure_is_from": "the Materials Project"}, {"formula": "InAs", "space_group": "F-43m", "share_of_atoms": 0.048, "formation_energy_eV_per_atom": -0.36, "structure_is_from": "the Materials Project"}], "energy_above_that_mixture_meV_per_atom": -21}, "measured": ["Measured at an unlisted temperature: a = 14.323 Å, b = 7.106 Å, c = 15.795 Å and β = 90.30° (Birdwhistell et al., Journal of Materials Chemistry, 1991; COD 1008525). The relaxed volume is 0.6% larger. In the measured cell, the relaxed fractional coordinates put every atom within 0.03 Å of its measured place.", "Measured: volume 28.87 Å³/atom (diffraction)."], "notes_on_the_results": {"notes": ["Its formula gives only the ratio of its atoms. Judged by their distances, some form As2 groups.", "Through its 4 As, each In shares an edge with 1 In, and corners with 5 In (In–As–In 88 to 115°). That count leaves out K.", "The relaxed crystal is itself among the listed phases, one from the Materials Project, and the Materials Project or the COD lists a sample in its space group.", "No moments survive from a start with parallel spins.", "The band gap is direct, at Γ."], "on_the_method": {"known_error": "On compounds with a large volume per atom in our tests, it missed measured formation enthalpies by 0.06 eV per atom and volumes by 1.7% on average. Its competing phases and elements may have used any of our builds. Put on one zero, their energies agreed within 0.13 meV per atom in nine of ten, but about one magnetic run in fifty ended in another state."}}, "run_times": {"relaxation_and_ground_state": ["The learned potential PET-MAD, first guess at the structure, which DFT may not use (56 atoms): 12 s on 4 vCPUs (AMD EPYC).", "r²SCAN+rVV10 single point, 2 runs (56 atoms): 32 s (8 k-points, spin-polarised) and 41 s (36 k-points) on 16 vCPUs (Intel Xeon).", "r²SCAN+rVV10 relaxation (56 atoms, 8 k-points, 7 steps): 43 s on 16 vCPUs (Intel Xeon).", "r²SCAN+rVV10 single point with band energies, 2 runs (56 atoms, 8 k-points): 26 s (bands at 5 k-points) and 50 s (bands at 35 k-points) on 16 vCPUs.", "Together these used 52 vCPU-minutes."]}}